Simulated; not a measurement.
{"formula": "BaAgCu2F8", "space_group": "I-4", "property": "orbital make-up of the electronic states", "method": {"name": "r²SCAN+U (U = 3 eV on Cu), with Löwdin's projections of the states", "program": "our DFT code", "known_error": "In our tests on eleven compounds of Cr to Ni, VASP's U, which acts on other orbitals than our DFT code's, gave the d states 1 to 9 points more of the valence edge, in one made the lowest empty state another band's, and moved the d states' centre up by up to 0.4 eV and the anion's p down by up to 0.6 in the five where those were compared, while another choice of orbitals often changes a share by 10 to 60% of itself."}, "notes": ["Our DFT code projects the states on free atoms' orbitals, made orthogonal by Löwdin's method, and our own script averages over energy, so counts and shares are approximate.", "A shell's centre is the mean energy of the middle 80% of its filled states, over all its element's atoms, and its marks are the means around their 10% and 90% points. Its count includes its share of the bonds, so a formally empty shell has one too.", "What a shell has below the lowest energy that is counted, as in the 2s bands of N, O and F, is left out, so its count can be short.", "Energies are from the Fermi level, and states are counted down to −12 eV, or −17 for Ba 5p. A shell may have gaps between its marks, so its centre is a mean and needn't be a level. Weight in a distant band can pull a mark far out, and the centre too.", "The U lowers the filled states of the shell that it acts on and raises the empty ones, so these figures depend on its size.", "Densities of states are of both spins, and are converged to about 5%, except beside narrow peaks and in dips. Those at the Fermi level are averaged over about 0.1 eV, so beside a steep edge they take in its tail.", "The rest of the states lies in shells that aren't named, such as most elements' outer s, or in no orbital, as between the atoms. Most metals' empty p shells aren't projected on, so their neighbours' counts and shares take in part of that weight.", "The empty d shell of Ba is projected on for the shares, and not for the counts.", "The d shell of Ba is wide enough to take in part of the neighbours' states, so its weight at the Fermi level can be too high.", "These states are calculated without spin–orbit coupling, which would split Ba 5p.", "The remaining notes are on the crystal's structure and ground state.", "r²SCAN+U can choose the wrong magnetic order, or give one to a crystal that really has none."], "caution": "The crystal's structure or ground state is in some doubt; see the notes after the results.", "values": {"filled_shells": {"Ag 4d": {"electrons_per_atom": 9.6, "centre_eV": -1.78, "lower_mark_eV": -3.9, "upper_mark_eV": -0.7}, "Ba 5p": {"electrons_per_atom": 6.0, "centre_eV": -10.42, "lower_mark_eV": -10.5, "upper_mark_eV": -9.3}, "Cu 3d": {"electrons_per_atom": 9.1, "centre_eV": -3.61, "lower_mark_eV": -5.8, "upper_mark_eV": -1.7}, "F 2p": {"electrons_per_atom": 5.7, "centre_eV": -3.28, "lower_mark_eV": -5.4, "upper_mark_eV": -1.6}}, "states_at_the_fermi_level_per_eV_per_atom": 0.35, "mean_states_per_eV_per_atom_in_ranges_from_the_fermi_level": {"−1.5 to 0 eV": 0.52, "−0.3 to 0 eV": 0.26, "0 to 0.3 eV": 0.23, "0 to 1.5 eV": 0.055}, "shares_at_the_fermi_level_percent": {"F 2p": 45, "Ag 4d": 36, "Cu 3d": 16, "the rest": 2}, "states_at_the_fermi_level_per_eV_per_atom_of_its_element": {"Ag 4d": 1.5, "Ba 5d": 0.011, "Cu 3d": 0.34, "F 2p": 0.24}}, "structure": {"cell": {"a": 5.724, "c": 9.81}, "sites": [["Ag", "2a", 0, 0, 0], ["Ba", "2c", 0, 0.5, 0.25], ["Cu", "2b", 0, 0, 0.5], ["Cu", "2d", 0, 0.5, 0.75], ["F", "8g", 0.0731, 0.1925, 0.7602], ["F", "8g", 0.1598, 0.7095, 0.4867]], "relaxed_in": "r²SCAN+U (U = 3 eV on Cu)", "starting_structure": "a calculated one from the Alexandria database"}, "ground_state": {"method": "r²SCAN+U", "program": "our DFT code", "energy_above_hull_meV_per_atom": 125, "magnetic_order": "ferrimagnetic", "kind_of_order_is_decided_in_this_method": false}, "notes_on_the_results": {"notes": ["Within 1.5 eV of the Fermi level the density of states, per eV and atom and averaged over about 0.1 eV, is highest (1.19) at −1.25 eV. Within 1.5 eV of the Fermi level it is lowest (0.000) at +1.25 eV.", "The remaining notes are on the crystal's structure and ground state.", "The magnetic order is undecided, since the lowest states are too close to rank with confidence.", "The electrons with a U may settle in several states, and this is the lowest that a search found in this cell.", "The crystal comes out as a metal with its U, which suits insulators: a U favours moments, and an order of charges or orbitals that would open a gap can be missed."]}, "run_times": {"this_property": ["Our DFT code, r²SCAN+U single point with density of states, 2 runs (12 atoms, 7×7×7 k-mesh, 14×14×14 k-mesh for the density of states, spin-polarised): 73 to 87 s each on 16 vCPUs (AMD EPYC).", "Of these, the runs added for the analysis of the shells (methods run: r²SCAN+U) used 23 vCPU-minutes.", "Of these, the runs added for the analysis of the Fermi level (methods run: r²SCAN+U) used 19 vCPU-minutes.", "A calculation may also rest on runs that weren't added for it."]}}